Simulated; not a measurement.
{"formula": "Mg3FeSi2O8", "space_group": "P2_1/c", "property": "magnetic ordering temperature, exchange couplings and magnons", "method": {"name": "r²SCAN+U (U = 2.5 eV on Fe) fit to collinear orders' energies, with a classical Monte Carlo", "program": "The DFT code and UppASD 6.0.2", "known_error": "On oxides and fluorides with a U it was mostly too low, and came within a quarter of the measured ordering temperature for 7 of 9 in our first test but only 1 of 11 in a second, where it gave 0.1 to 2 times the measured one, and it was far too high for a ferromagnetic iodide."}, "notes": ["These values belong to the calculated collinear order, which may well not be the real one, and another order would have others.", "The couplings are from the energies of collinear orders, with the relaxed crystal held. 13 runs were made, in cells of up to 56 atoms. The k-meshes have 16 to 36 points.", "The model leaves out anisotropy, which can hold a collinear order against a small gain.", "The Curie–Weiss temperature is much rougher than an ordering temperature, and can have the wrong sign where couplings compete.", "A coupling's neighbours are the number of such pairs that an atom of its first site has, on average.", "With the same couplings, quantum spins S would have mean-field and Curie–Weiss temperatures (S + 1)/S times as large as these classical ones.", "With a U the couplings and magnons may still be too strong. Classical spins order too low, which can hide that in the temperature.", "The remaining notes are on the crystal's structure and ground state.", "In our tests on oxides, the gap in r²SCAN with a U missed measured ones by 0.5 eV on average, and was about as often too wide as too narrow.", "r²SCAN+U can choose the wrong magnetic order, or give one to a crystal that really has none."], "caution": "Some of these results are doubtful; see the notes after them.", "structure": {"cell": {"a": 4.791, "b": 10.253, "c": 7.624, "beta": 128.26}, "sites": [["Mg", "2a", 0, 0, 0], ["Mg", "4e", 0.2567, 0.2226, 0.7489], ["Fe", "2d", 0.5, 0, 0.5], ["Si", "4e", 0.182, 0.5962, 0.2536], ["O", "4e", 0.0409, 0.0515, 0.7522], ["O", "4e", 0.1747, 0.1682, 0.4608], ["O", "4e", 0.248, 0.6626, 0.4718], ["O", "4e", 0.479, 0.0947, 0.2462]], "relaxed_in": "r²SCAN+U (U = 2.5 eV on Fe)", "starting_structure": "a calculated one from the Materials Project"}, "values": {"curie_temperature_K": null, "mean_field_temperature_K": null, "curie_weiss_temperature_K": -2.7, "model_keeps_the_order": false, "magnon_bandwidth_meV": null, "mean_spins_with_what_they_induce_μB": {"Fe": 4.0}, "chief_couplings": [{"pair": "Fe–Fe", "distance_Å": 4.79, "neighbours": 2, "J_meV": -0.16}, {"pair": "Fe–Fe", "distance_Å": 5.99, "neighbours": 2, "J_meV": -0.17}, {"pair": "Fe–Fe", "distance_Å": 6.39, "neighbours": 4, "J_meV": -0.01}, {"pair": "Fe–Fe", "distance_Å": 6.41, "neighbours": 4, "J_meV": -0.01}, {"pair": "Fe–Fe", "distance_Å": 7.62, "neighbours": 2, "J_meV": 0.01}]}, "ground_state": {"method": "r²SCAN+U", "program": "dft", "energy_above_hull_meV_per_atom": 2, "magnetic_order": "ferromagnetic", "kind_of_order_is_decided_in_this_method": false}, "notes_on_the_results": {"notes": ["They are fitted to E = −Σ J e·e over pairs of unit vectors, so a positive J favours parallel spins. There are 5 couplings, out to 7.6 Å, which take in those of longer bonds. The fit misses the energies by 0.00 meV per spin, where those energies span 0.69 meV per spin. One of the orders lies 0.69 meV per spin below the calculated order.", "All of one atom's couplings add up to: Fe −0.70 meV.", "Cooled in UppASD, the model ends in another collinear order, 0.69 meV per spin below this order. In that state the Fe–Fe pairs at 4.79 Å that are parallel in this order have a mean cosine of −1.00, and the Fe–Fe pairs at 5.99 Å that are parallel in this order have a mean cosine of −1.00.", "In a classical Monte Carlo (UppASD) the cooled state orders at 1.3 K, against 2.6 K in mean field. Since that state isn't the collinear order that was calculated, neither of its temperatures is given as a value. In one direction its order has next to no stiffness, since its layers or chains are hardly coupled or since couplings cancel, and a lone layer or chain of such spins never quite orders. So the Monte Carlo's figure is only an estimate: the temperature at which the order spreads across the finite sample that was simulated, or across one of its layers. Whether and where the real crystal orders would depend on its anisotropy and on quantum fluctuations, which are left out.", "The remaining notes are on the crystal's structure and ground state.", "The magnetic order is undecided, since the lowest states are too close to rank with confidence.", "The gap depends on the order: in r²SCAN+U and on the same k-points, another state, with opposed spins and no net moment, has a gap that is 0.08 eV wider."]}, "run_times": {"this_property": ["r²SCAN+U single point, 13 runs (spin-polarised): from 10 s (28 atoms, 36 k-points) to 25 s (56 atoms, 16 k-points) on 16 vCPUs (AMD EPYC), summing to 4.0 min.", "UppASD, classical Heisenberg Monte Carlo temperature scan with the model's ground state (2 spins and 14 couplings per cell, supercells of some thousands of spins): 25 s on 16 vCPUs (Intel Xeon).", "Together these used 70 vCPU-minutes."]}}